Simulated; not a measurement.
{"formula": "Sc8Te3", "space_group": "C2/m", "property": "surface energy and work function", "of": {"face": "(2 0 -1)", "terminations": ["ScTe, with Sc at 0.60 Å beneath it as cut", "Te, with ScTe at 0.63 Å beneath it as cut"]}, "method": {"name": "r²SCAN on a slab", "program": "dft", "known_error": "In our r²SCAN tests on four faces of Fe and Ni, work functions were 0.25 to 1.0 eV too low, and Fe's mean surface energy matched measurement; other magnets' are untested."}, "notes": ["Those differ slightly, which adds to the error of any difference between the runs, and can by itself fail a check.", "The slab was started in the crystal's magnetic order, and no other was tried at the face.", "The surface stress is rough: in our test on one face of a metal, it went from 0.8 to 1.9 N/m with the mesh and the thickness.", "The cut breaks 17.7 Sc–Te (2.91 to 3.11 Å) and 10.9 Sc–Sc (3.26 to 3.69 Å) bonds per nm², for the two new faces together.", "The slab's two sides differ, so its energy and stress are their means, and any pair of numbers is in the order of the terminations.", "The slab is bare and stoichiometric. A learned potential (PET-OMat) chose its cut and starting positions, from which r²SCAN relaxed it, with its middle held. A reconstruction may have been missed, and no other thickness was tried.", "The values leave out spin–orbit coupling."], "caution": "The crystal's structure or ground state is in some doubt; see the notes after the results.", "values": {"mean_surface_energy_J_per_m2": 0.93, "work_function_eV": [3.46, 3.9], "mean_tensile_surface_stress_averaged_over_directions_N_per_m": 0.5, "outer_atoms_move_out_from_slab_middle_A": [{"Te": 0.01, "Sc": 0.01}, {"Te": 0.1}]}, "structure": {"cell": {"a": 29.044, "b": 3.86, "c": 22.417, "beta": 122.62}, "sites": [["Sc", "4i", 0.0073, 0, 0.4124], ["Sc", "4i", 0.0116, 0, 0.932], ["Sc", "4i", 0.0619, 0, 0.7846], ["Sc", "4i", 0.1509, 0, 0.69], ["Sc", "4i", 0.1676, 0, 0.348], ["Sc", "4i", 0.2017, 0, 0.9709], ["Sc", "4i", 0.2392, 0, 0.5424], ["Sc", "4i", 0.2773, 0, 0.8972], ["Sc", "4i", 0.288, 0, 0.3668], ["Sc", "4i", 0.3023, 0, 0.7453], ["Sc", "4i", 0.3282, 0, 0.1545], ["Sc", "4i", 0.3664, 0, 0.5627], ["Sc", "4i", 0.4077, 0, 0.0888], ["Sc", "4i", 0.426, 0, 0.9312], ["Sc", "4i", 0.4373, 0, 0.4466], ["Sc", "4i", 0.4602, 0, 0.785], ["Te", "4i", 0.0562, 0, 0.3267], ["Te", "4i", 0.1048, 0, 0.1868], ["Te", "4i", 0.1303, 0, 0.5377], ["Te", "4i", 0.1308, 0, 0.0301], ["Te", "4i", 0.2595, 0, 0.2207], ["Te", "4i", 0.4251, 0, 0.3069]], "relaxed_in": "r²SCAN", "starting_structure": "a calculated one from the Materials Project", "slab": {"atoms": 44, "thickness_A": 14.4, "surface_cell": {"a": 3.86, "b": 19.14, "gamma": 84.2}}}, "ground_state": {"method": "r²SCAN", "program": "dft", "energy_above_hull_meV_per_atom": 0, "magnetic_order": "ferrimagnetic", "kind_of_order_is_decided_in_this_method": false}, "notes_on_the_results": {"notes": ["Another cut of this face gives 0.91 J/m², as the mean of its two sides.", "The remaining notes are on the crystal's structure and ground state.", "The magnetic order is undecided, since the lowest states are too close to rank with confidence. DFT often gives a metal weak moments that the real one lacks, so this one's may not be real."]}, "run_times": {"this_property": ["The learned potential PET-OMat, first guess at the structure, which DFT may not use (44 atoms): 12 s on 4 vCPUs (Intel Xeon).", "The learned potential PET-OMat, screening and relaxations of candidate slabs, 3 runs (at most 96 atoms): from 2.1 min (1 face) to 7.5 min (10 faces) on 16 vCPUs, summing to 12 min.", "r²SCAN relaxation in a fixed cell, 5 runs (44 atoms, spin-polarised, cell with vacuum, 5 steps): from 9.5 min (20 k-points) to 21 min (30 k-points) on 16 vCPUs (AMD EPYC), summing to 63 min.", "r²SCAN relaxation in a fixed cell (88 atoms, 15 k-points, spin-polarised, cell with vacuum, 11 steps): 70 min on 32 vCPUs (AMD EPYC).", "r²SCAN single point, with its SCF unconverged (44 atoms, 56 k-points, spin-polarised, cell with vacuum): 3.1 h on 16 vCPUs (AMD EPYC).", "r²SCAN single point (44 atoms, 56 k-points, spin-polarised, cell with vacuum): 2.9 h on 32 vCPUs (Intel Xeon).", "r²SCAN single point, 7 runs (44 atoms, spin-polarised): from 8.9 min (42 k-points, cell with vacuum) to 20 min (224 k-points) on 16 vCPUs (AMD EPYC), summing to 95 min.", "r²SCAN single point, 2 runs (88 atoms, spin-polarised): 16 min (112 k-points) and 28 min (28 k-points, cell with vacuum) on 32 vCPUs.", "Together these used 248 vCPU-hours.", "These runs were for 6 cuts of its faces together."]}}